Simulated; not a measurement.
{"reaction": "TeMe(nPr) → TeMe + nPr", "what": "Loss of nPr from methyl(propyl)tellurium as a radical, in the gas", "ligands": {"Me": "methyl", "nPr": "propyl"}, "about": "Each species is calculated as one uncharged molecule in vacuum, in its lowest form found, whatever its form in a real solid, liquid or vapour. Molecules are chosen to fill series, and some have never been made.", "series": ["Loss of nPr from MMe(nPr) as a radical, in the gas", "Loss of X from TeMeX as a radical, in the gas", "Loss of nPr from Te(nPr)Z as a radical, in the gas"], "method": {"program": "The DFT code, in Gaussian basis sets, with all electrons and scalar relativity (X2C).", "structures": "Shapes, conformers and spins were searched with the learned potential OrbMol-v2. The lowest few of each spin were then relaxed in PBE0-D3(BJ), which also gave the harmonic vibrations. That used x2c-TZVPPall on C and H, and the energies' basis on other atoms.", "energies": "Single points on those structures, each with a search for lower electronic states, in x2c-TZVPPall (quadruple zeta from K on) with added diffuse functions, and with no counterpoise correction. Open shells are unrestricted, and so is a singlet where that lowers it. Each species has the spin that is lowest in ωB97M-V, which is the main method. ωB97M(2) is a double hybrid.", "CCSD(T)": "On restricted Hartree–Fock orbitals, in x2c-TZVPPall, plus MP2's change on going to x2c-QZVPPall with added diffuse functions. Hf to Hg instead have cc-pwCVTZ-PP and cc-pwCVQZ-PP, with core potentials. The valence is correlated, with any shells just under it, and the rest is frozen. It isn't extrapolated to a complete basis.", "thermal_terms": "An ideal gas at 1 bar, of rigid rotors with PBE0-D3(BJ)'s unscaled harmonic vibrations. The entropy of modes under about 100 cm⁻¹ is damped by Grimme's formula. Only one conformer counts, so entropies and free energies of floppy molecules are rough. All the methods share these terms, and the spin–orbit shift.", "charges_and_bond_orders": "Intrinsic charges and spin populations come from the DFT code's own form of intrinsic atomic orbitals, and bond orders are Wiberg–Mayer indices in similar orbitals.", "spin_orbit_coupling": "Its shift is that of self-consistent two-component PBE0, in a triple-zeta basis with spin–orbit core potentials on heavy atoms. A light degenerate radical has its first-order lowering instead, and a free F, Cl or Br atom has its hydride's shift plus that lowering (an atom's from the DFT code's built-in PBE atom)."}, "check_against_measurements": "On 36 measured main-group bond enthalpies (nearly all to H, halogens or alkyls, and none of them to Ga or In), ωB97M-V is off by a mean of 10 kJ/mol (3.1%), and passes the marks that were set beforehand. Its changes between like molecules are 18% off, and 40 of the 40 clear ones have the right sign. The other methods' mean errors are PBE0-D3(BJ) 4.7% on 39, r²SCAN-D4 5.4% on 39, ωB97M(2) 3.3%, CCSD(T) 3.3% on 38. Cases that the two ωB97M functionals were probably fitted to don't count for those.", "check_of_the_search": "Of 139 random reactions that were searched again, with 2.5 times the effort and other random starts, 0 of 263 species and 2 of 32 saddles came out over 4 kJ/mol lower. The largest fall in a barrier was 41 kJ/mol (13%). The reaction enthalpies moved by a mean of 0.1 kJ/mol (0.04%). That leaves out 1 whose repeat hadn't ended.", "doubts": ["TeMe has a degenerate ground state, whose spin–orbit lowering (about 22 kJ/mol to first order) is treated only roughly, and may be missed in part or wholly. Every method shares that error."], "products_less_reactants": {"enthalpy_at_298_K_kJ_per_mol": {"ωB97M-V": 209.3, "PBE0-D3(BJ)": 209.3, "r²SCAN-D4": 192.1, "ωB97M(2)": 220.6, "CCSD(T)": 217.7}, "agreement": "The 5 values agree on its sign. They span 29 kJ/mol, or 14% of ωB97M-V's.", "its_parts_kJ_per_mol": {"ωB97M-V electronic energy": 249.1, "spin–orbit shift": -23.5, "PBE0-D3(BJ) zero-point energy": -19.7, "heating to 298 K": 3.4}, "PBE0-D3(BJ)_entropy_at_298_K_J_per_mol_K": 170, "ωB97M-V_Gibbs_energy_at_1_bar_kJ_per_mol": {"298 K": 158, "500 K": 123, "700 K": 87}, "D3(BJ)_dispersion's_part_of_PBE0's_value_kJ_per_mol": 12.7}, "the_broken_bond_in_PBE0-D3(BJ)": {"ligand": "nPr", "distances_Å": {"Te–C": 2.151}, "bond_order": 0.97, "relaxed_force_constant_N_per_m": 205, "ligand's_intrinsic_charge_e": -0.12, "ligand's_Bader_charge_e": -0.19, "electronic_energy_to_part_the_unrelaxed_fragments_kJ_per_mol": 277, "their_relaxation_afterwards_kJ_per_mol": {"the rest": 0, "the ligand": -28}}, "ceilings_on_the_rate": {"method": "A rough ceiling, as no path was searched: the equilibrium constant, times the rate at which the two products would rejoin if every collision of hard spheres 5 Å across did so, and at most kT/h. A barrier to rejoining, a change of spin or the need to line up makes the real rate lower, perhaps by powers of ten. It's the forward rate alone, in the high-pressure limit, so a small molecule at a reactor's pressure can be far slower, and a surface far faster. The rates aren't checked against measurements, and an error of 10 kJ/mol changes one 8-fold at 300 °C. The methods share their entropies, whose error can be tenfold too, and isn't in the spread.", "200 °C": {"log10_of_the_rate_per_s": {"ωB97M-V": -4.2, "PBE0-D3(BJ)": -4.2, "r²SCAN-D4": -2.3, "ωB97M(2)": -5.5, "CCSD(T)": -5.2}, "spread_across_methods_in_powers_of_ten": 3.1, "in_ωB97M-V": {"set_by": "the products' parting", "ΔH_kJ_per_mol": 209, "log10_of_the_prefactor_of_exp(−ΔH/RT)_per_s": 18.9}}, "300 °C": {"log10_of_the_rate_per_s": {"ωB97M-V": -0.2, "PBE0-D3(BJ)": -0.2, "r²SCAN-D4": 1.4, "ωB97M(2)": -1.2, "CCSD(T)": -1.0}, "spread_across_methods_in_powers_of_ten": 2.6, "in_ωB97M-V": {"set_by": "the products' parting", "ΔH_kJ_per_mol": 209, "log10_of_the_prefactor_of_exp(−ΔH/RT)_per_s": 18.8}}, "400 °C": {"log10_of_the_rate_per_s": {"ωB97M-V": 2.6, "PBE0-D3(BJ)": 2.6, "r²SCAN-D4": 4.0, "ωB97M(2)": 1.8, "CCSD(T)": 2.0}, "spread_across_methods_in_powers_of_ten": 2.2, "in_ωB97M-V": {"set_by": "the products' parting", "ΔH_kJ_per_mol": 208, "log10_of_the_prefactor_of_exp(−ΔH/RT)_per_s": 18.8}}}, "species": [{"species": "TeMe(nPr)", "name": "methyl(propyl)tellurium", "formula": "C4H10Te", "spin": "singlet", "starts_relaxed": {"by the learned potential": 32, "by DFT, until clearly higher": 3}, "in_PBE0-D3(BJ)": {"bonds_to_the_centre": [{"ligand": "Me", "count": 1, "distances_Å": {"Te–C": 2.136}, "bond_order": 1.0, "relaxed_force_constant_N_per_m": 223, "ligand's_intrinsic_charge_e": -0.15}, {"ligand": "nPr", "count": 1, "distances_Å": {"Te–C": 2.151}, "bond_order": 0.97, "relaxed_force_constant_N_per_m": 205, "ligand's_intrinsic_charge_e": -0.12}], "angles_degrees": {"C–Te–C": [94]}, "centre's_charge_e": {"intrinsic": 0.27, "Bader": 0.41}, "dipole_moment_D": 1.51, "highest_filled_level_eV": -5.65, "orbital_gap_eV": 5.15, "zero_point_energy_kJ_per_mol": 342.5, "entropy_at_298_K_J_per_mol_K": 379, "strongest_harmonic_infrared_bands_[cm⁻¹,km/mol]": [[3024, 30], [3042, 22], [3076, 32], [3115, 27], [3127, 36]], "atoms_Å": "Te 0.000 0.000 0.000; C 1.734 -1.036 0.695; H 2.333 -0.383 1.324; H 1.432 -1.927 1.241; H 2.312 -1.325 -0.181; C -0.314 2.692 2.376; C -0.131 1.261 2.845; C -0.831 0.238 1.969; H -1.372 2.964 2.359; H 0.080 2.822 1.365; H 0.202 3.394 3.032; H 0.935 1.023 2.911; H -0.524 1.159 3.864; H -0.815 -0.758 2.414; H -1.877 0.507 1.805"}}, {"species": "TeMe", "name": "methyltellurium", "formula": "CH3Te", "spin": "doublet", "⟨S²⟩_in_ωB97M-V": 0.753, "starts_relaxed": {"by the learned potential": 16, "by DFT, until clearly higher": 3}, "in_PBE0-D3(BJ)": {"bonds_to_the_centre": [{"ligand": "Me", "count": 1, "distances_Å": {"Te–C": 2.135}, "bond_order": 1.03, "relaxed_force_constant_N_per_m": 219, "ligand's_intrinsic_charge_e": -0.12}], "centre's_charge_e": {"intrinsic": 0.12, "Bader": 0.19}, "centre's_intrinsic_spin_population": 1.0, "dipole_moment_D": 1.29, "highest_filled_level_eV": -5.91, "orbital_gap_eV": 2.19, "zero_point_energy_kJ_per_mol": 91.1, "entropy_at_298_K_J_per_mol_K": 263, "strongest_harmonic_infrared_bands_[cm⁻¹,km/mol]": [[441, 16], [544, 4], [1250, 7], [1456, 10], [3070, 5]], "atoms_Å": "Te 0.000 0.000 0.000; C -0.967 1.304 1.387; H -1.546 2.053 0.854; H -0.231 1.764 2.041; H -1.639 0.683 1.980"}}, {"species": "nPr", "name": "propyl radical", "formula": "C3H7", "smiles": "[CH2]CC", "spin": "doublet", "⟨S²⟩_in_ωB97M-V": 0.753}], "run_times": ["search over shapes, conformers and spins, with the learned potential OrbMol-v2, 3 runs (5 to 15 atoms): 19 to 77 s each on 4 vCPUs (AMD EPYC).", "PBE0-D3(BJ) relaxations and vibrations, in the DFT code (15 atoms): 251 s on 8 vCPUs (AMD EPYC).", "single points in four functionals, with PBE0's charges and bond orders, in the DFT code (15 atoms): 88 s on 8 vCPUs (AMD EPYC).", "PBE0-D3(BJ) relaxations and vibrations, in the DFT code, 2 runs (5 to 10 atoms): 15 to 118 s each on 4 vCPUs (AMD EPYC).", "single points in four functionals, with PBE0's charges and bond orders, in the DFT code, 2 runs (5 to 10 atoms): 35 to 47 s each on 4 vCPUs (AMD EPYC).", "PBE0 single points without and with spin–orbit coupling, in the DFT code, 3 runs (5 to 15 atoms): 13 to 15 s each on 4 vCPUs (AMD EPYC).", "CCSD(T) in a triple-zeta basis, and MP2 in a quadruple-zeta one, in the DFT code (15 atoms): 78 s on 16 vCPUs (AMD EPYC).", "CCSD(T) in a triple-zeta basis, and MP2 in a quadruple-zeta one, in the DFT code, 2 runs (5 to 10 atoms): 22 to 40 s each on 8 vCPUs (AMD EPYC).", "PBE0-D3(BJ) single points of the two unrelaxed fragments, in the DFT code (5 atoms): 9 s on 4 vCPUs (AMD EPYC)."]}